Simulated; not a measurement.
{"formula": "IrV2Te6", "space_group": "C2/m", "property": "altermagnetism and spin splitting", "method": {"name": "r²SCAN", "program": "dft", "known_error": "Its classing of a given order agreed with a second analysis for all 137 antiferromagnets in our tests, so it is as sure as the calculated order and structure."}, "notes": ["The values leave out spin–orbit coupling.", "The remaining notes are on the crystal's structure and ground state.", "r²SCAN can give a metal moments that are too large, or that the real one lacks, and can choose the wrong order."], "values": {"is_altermagnet": false, "largest_spin_moment_within_a_sphere_μB": 1.91}, "structure": {"cell": {"a": 19.726, "b": 4.029, "c": 5.644, "beta": 90.32}, "sites": [["Ir", "2a", 0, 0, 0], ["V", "4i", 0.3304, 0, 0.4902], ["Te", "4i", 0.1168, 0, 0.7666], ["Te", "4i", 0.2143, 0, 0.2287], ["Te", "4i", 0.4545, 0, 0.7229]], "relaxed_in": "r²SCAN", "starting_structure": "a calculated one from the Open Quantum Materials Database"}, "ground_state": {"method": "r²SCAN", "program": "dft", "energy_above_hull_meV_per_atom": 98, "magnetic_order": "antiferromagnetic"}, "notes_on_the_results": {"notes": ["In the calculated order, spins are parallel out to 6.67 Å, and opposed in all of the V–V pairs at 6.69 Å and in none at 6.83 Å. The real crystal's pattern can be another.", "It isn't an altermagnet, since a translation takes one spin's atoms to the other's, which makes the two spins' bands the same at every k-point. None of the orders that were searched is one."]}}